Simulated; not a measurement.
{"step": "Ti(CH3)Cl3* + H* → TiCl3* + CH4*", "face": "TiN(100)", "about": "Part of a network of reactions for the thermal atomic layer deposition of TiN on itself. The slab was cut from the crystal at rev-vdW-DF2's lattice (a = 4.230 Å), and is 6.4 Å thick, with its lowest 50% of atoms held and N and Ti outermost. In rev-vdW-DF2 it had the lowest surface energy of 6 endings with the film's own formula, of 6 low-index faces that aren't polar, each in its smallest cell. In rev-vdW-DF2's tests of this slab with Cl, CO and an adatom, a finer k-mesh than the energies' moved an energy of adsorption by up to 0.03 eV (1.4%), a wider cell (where the site was the same) by 0.010 eV (0.5%), and more held layers by 0.12 eV (6.2%), where the percentages are of those energies' mean size. Its low work function can bring the program's warning of density in the vacuum, but 7.5 Å more vacuum moved the energies of NH₃, NH₂ and Br by under 0.001 eV (0.1% of their binding). Vibrations are taken on a rigid slab, so by the reduced mass the stretch of a bond to one of its N, other than H's, can be a quarter or more too low.", "method": "Plane-wave PAW DFT in our DFT code. rev-vdW-DF2 made the structures and vibrations, from starts that learned potentials proposed, and r²SCAN+rVV10, optB88-vdW and RPBE are single points on those structures. optB88-vdW is close kin to rev-vdW-DF2, so their agreement shows little, and RPBE has no dispersion, so it binds large fragments too weakly. A star marks what is adsorbed. Each fragment is alone in its cell on a clean face, where a film that grows is crowded and rough. Energies are electronic, with no zero-point energy unless they say so. The slab is Ti48N48, with its lowest 48 atoms held, in a cell of 1.07 nm² by 25 Å, with a dipole correction. Its k-mesh is 2×2 shifted for structures and 3×3 for energies, which are extrapolated from a Gaussian smearing of 0.2 eV. Each energy had a search for lower electronic states. rev-vdW-DF2's also tested for a magnet, and the other methods have spin only where it found one. Wavenumbers are with the slab held still, so by the reduced mass the stretch of a bond to one of its atoms is too low, by up to about half where that atom is much the lighter. Reactants and products are each at their lowest found, and apart, from runs that aren't among those timed here. For a metal complex that any cycle doses, a whole silane, H2, O2, O3 and N2O, that is only among the forms in which it lands from the gas. Atoms count as bonded within 1.22 times the sum of their covalent radii plus 0.1 Å, and hollows of different stacking aren't told apart.", "search": "The learned potential PET-MAD began 18 scans and 40 guesses with the bonds half made, and refined the lowest, which it also tried at 24 other places. Another learned potential climbed from 32 copies of the lowest tops. DFT tried 2 of the lowest paths, and a lower one may exist. Moves between sites and conformers are taken to be faster than the step. One calculator jumped between all these structures, which is the likely cause of any warning on its trajectory's energy.", "known_errors": ["Against 15 barriers of small molecules on Ru, Rh, Ir and NiAl, derived from measurements (three are those of functionals that match molecular beams, one of them RPBE), the mean absolute error was 0.41 eV (46% of the mean size) in rev-vdW-DF2, 0.50 (55%) in r²SCAN+rVV10, 0.35 (39%) in optB88-vdW and 0.16 (18%) in RPBE. On average rev-vdW-DF2 put the 7 from the gas 0.56 eV (77%) too low, the 5 splittings on the surface 0.29 eV (31%) too low and the 3 recombinations 0.28 eV (22%) too high. In rev-vdW-DF2, 29 differences between them of over 0.2 eV (0.87 on average) were 58% off, and 86% had the right sign. So rev-vdW-DF2 missed our pass mark (0.2 eV and 25%, with differences under 50% off and 85% right in sign). RPBE met it. Trends between faces are barely tested. No measured case had a halogen, a precursor or a large ligand, or was on Mo or a silicide.", "In all 26 whole reactions that were checked against tabulated enthalpies (of metal halides, carbonyls and RuO₄), all four methods put the way from the gaseous precursor to the film too far uphill, by a mean 1.6 to 1.9 eV a molecule (47% to 57% of the mean size). Their spread doesn't show this error, and how it's shared among the steps is unknown.", "A random 162 steps were searched again on PET-MAD alone, about three times as hard and from another seed. In rev-vdW-DF2 its top was over 0.1 eV lower (about 14% of a typical barrier) in 24, and that much higher in 11. Only 10 of the lower ones were converged saddles that lead to the products, and those were at most 0.5 eV lower.", "As a test of the program alone, VASP made r²SCAN+rVV10 single points on the same structures for 1099 steps of smaller fragments without spin. Its barriers differed from our DFT code's by a mean 0.004 eV (0.6% of their mean size), and by at most 0.03."], "outcome": "The top is a saddle that was converged on DFT's forces, with a negative curvature along its mode. DFT relaxations from its two sides gave the structures before and after it. Those could stop at 0.05 eV/Å, so either may be a shelf and no true minimum.", "top_above_the_reactants_eV": {"rev-vdW-DF2": 0.45, "r²SCAN+rVV10": 0.62, "optB88-vdW": 0.53, "RPBE": 0.34, "range": "0.28 eV, 58% of their mean size (0.17 eV without RPBE)"}, "reaction_energy_eV": {"rev-vdW-DF2": -0.04, "r²SCAN+rVV10": 0.14, "optB88-vdW": 0.02, "RPBE": -0.4, "range": "0.54 eV, 360% of their mean size (0.18 eV without RPBE)", "signs": "differ"}, "rates": {"about": "By transition-state theory, at kT/h over the highest in free energy of the top and the two sides, with no tunnelling, diffusion or count of equivalent paths. Where two fragments meet, a constant is per site, and is to be multiplied by both coverages. The adsorbate's atoms vibrate harmonically on a rigid slab, with imaginary modes and those under 50 cm⁻¹ raised to that, which understates the entropy of what is loosely bound.", "°C": [200, 300, 400], "forward": {"rev-vdW-DF2_zero_point_change_to_the_top_eV": 0.02, "rev-vdW-DF2_prefactor_over_the_top_at_300_°C_per_s": "1.1e+13", "log10_rate_constant_per_s": {"rev-vdW-DF2": [8.0, 8.9, 9.5], "r²SCAN+rVV10": [6.2, 7.4, 8.2], "optB88-vdW": [7.1, 8.2, 8.9], "RPBE": [9.2, 9.9, 10.3], "range": [3.0, 2.5, 2.1], "range_without_RPBE": [1.8, 1.5, 1.3]}}, "backward": {"rev-vdW-DF2_zero_point_change_to_the_top_eV": -0.11, "rev-vdW-DF2_prefactor_over_the_top_at_300_°C_per_s": "1.5e+10", "log10_rate_constant_per_s": {"rev-vdW-DF2": [6.2, 6.8, 7.3], "r²SCAN+rVV10": [6.3, 6.9, 7.4], "optB88-vdW": [6.0, 6.7, 7.2], "RPBE": [3.5, 4.6, 5.4], "range": [2.8, 2.3, 2.0], "range_without_RPBE": [0.3, 0.2, 0.2]}}}, "in_rev-vdW-DF2": {"apart": {"Ti(CH3)Cl3*": "Ti to 1 N and 4 Ti; C to 1 Ti; Cl to 1 Ti (×3)", "H*": "H to 1 Ti", "TiCl3*": "Ti to 1 N and 4 Ti; Cl to 1 Ti (×3)", "CH4*": "no bond to the slab"}, "along_the_path": {"before": {"eV_against_the_top_on_the_structures_mesh": -0.42, "parting_Ti1–C2_Å": 2.12, "forming_C2–H9_Å": 2.3, "bonded": "Ti to 1 N and 4 Ti; Cl to 1 Ti (×3); H to 1 Ti"}, "top": {"eV_against_the_top_on_the_structures_mesh": 0.0, "parting_Ti1–C2_Å": 2.25, "forming_C2–H9_Å": 1.47, "bonded": "Ti to 1 N and 4 Ti; Cl to 1 Ti (×3); H to 1 Ti"}, "after": {"eV_against_the_top_on_the_structures_mesh": -0.44, "parting_Ti1–C2_Å": 3.0, "forming_C2–H9_Å": 1.11, "bonded": "Ti to 1 N and 4 Ti; Cl to 1 Ti (×3)"}}, "at_the_top": {"bonds_to_the_slab_Å": {"Ti1–N(s)": [2.04], "Ti1–Ti(s)": [2.93, 3.05, 3.05, 3.18], "Cl6–Ti(s)": [2.52], "Cl7–Ti(s)": [2.5], "Cl8–Ti(s)": [2.52], "H9–Ti(s)": [2.11]}, "own_bonds_Å": {"Ti1–C2": 2.25, "C2–H3": 1.09, "C2–H4": 1.09, "C2–H5": 1.12, "Ti1–Cl6": 2.38, "Ti1–Cl7": 2.46, "Ti1–Cl8": 2.38, "Ti1–H9": 1.81}, "bader_charge_e": -0.77, "bader_charges_e": {"Ti1": 1.64, "C2": -0.25, "H3": 0.03, "H4": 0.03, "H5": -0.0, "Cl6": -0.66, "Cl7": -0.68, "Cl8": -0.66, "H9": -0.23}, "work_function_eV": {"clean": 3.17, "with_it": 4.05}, "d_band_centre_of_the_bonded_atoms_when_clean_eV": 0.79, "largest_move_of_a_slab_atom_Å": 0.15, "wavenumbers_cm-1": "935i 74 85 86 142 152 170 176 185 195 208 236 239 250 302 338 396 493 830 938 1190 1377 1403 1589 2801 3017 3077", "structure_Å": "Ti1 0.00 0.00 2.09; C2 -1.71 -0.34 3.51; H3 -2.12 -1.35 3.66; H4 -2.48 0.43 3.66; H5 -0.90 -0.18 4.26; Cl6 -0.41 2.32 2.48; Cl7 2.38 0.47 2.47; Cl8 0.51 -2.30 2.48; H9 -1.77 -0.36 2.04; Ti(s) -0.25 2.17 -0.03; Ti(s) 2.33 0.46 -0.02; Ti(s) -1.95 -0.39 -0.06; Ti(s) 0.60 -2.10 -0.03; N(s) 0.18 0.03 0.06"}}, "run_times": ["a search for a fragment's poses with the learned potential PET-MAD (104 atoms): 824 s on 16 vCPUs (Intel Xeon).", "a search for a step's saddles with the learned potential PET-MAD (105 atoms): 962 s on 16 vCPUs (Intel Xeon).", "rev-vdW-DF2 search for a saddle and its ends in our DFT code, with the learned potential PET-MAD choosing the steps, 2 runs (105 atoms): 1,161 to 1,691 s each on 16 vCPUs (AMD EPYC, Intel Xeon).", "rev-vdW-DF2 relaxation of a slab in our DFT code (96 atoms): 72 s on 16 vCPUs (Intel Xeon).", "rev-vdW-DF2 single point on a slab in our DFT code, with a search for lower electronic states, 3 runs (96 to 105 atoms): 53 to 467 s each on 16 vCPUs (AMD EPYC, Intel Xeon).", "r²SCAN+rVV10 single point on a slab in our DFT code, with a search for lower electronic states, 2 runs (96 to 105 atoms): 141 to 192 s each on 16 vCPUs (AMD EPYC).", "optB88-vdW single point on a slab in our DFT code, with a search for lower electronic states, 2 runs (96 to 105 atoms): 53 to 152 s each on 16 vCPUs (AMD EPYC, Intel Xeon).", "RPBE single point on a slab in our DFT code, with a search for lower electronic states, 2 runs (96 to 105 atoms): 48 to 125 s each on 16 vCPUs (AMD EPYC, Intel Xeon).", "searches for saddles and their ends with a learned potential, and not DFT (105 atoms): 15 s on one shared H100.", "rev-vdW-DF2 force constants of an adsorbate by finite differences in our DFT code, 2 runs (105 atoms): 485 to 707 s each on 16 vCPUs (AMD EPYC, Intel Xeon)."]}